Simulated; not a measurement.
{"formula": "La2GeSe", "space_group": "C2/c", "property": "orbital make-up of the electronic states", "method": {"name": "r²SCAN+rVV10, with Löwdin's projections of the states", "program": "our DFT code", "known_error": "In our tests on 61 crystals, our DFT code and VASP agreed within 0.05 eV on a centre and 1 point on a share nine times in ten, but another choice of orbitals often changes a share by 10 to 60% of itself, and typically moves a centre by 0.1 eV, or by 0.3 for an early metal's d and 0.7 for a metal's p."}, "notes": ["Our DFT code projects the states on free atoms' orbitals, made orthogonal by Löwdin's method, and our own script averages over energy, so counts and shares are approximate.", "A shell's centre is the mean energy of the middle 80% of its filled states, over all its element's atoms, and its marks are the means around their 10% and 90% points. Its count includes its share of the bonds, so a formally empty shell has one too.", "Energies are from the Fermi level, and states are counted down to −12 eV, or −17 for La 5d, Ge 4s, Ge 4p and Se 4p. A shell may have gaps between its marks, so its centre is a mean and needn't be a level. Weight in a distant band can pull a mark far out, and the centre too.", "Densities of states are of both spins, and are converged to about 5%, except beside narrow peaks and in dips. Those at the Fermi level are averaged over about 0.1 eV, so beside a steep edge they take in its tail.", "The rest of the states lies in shells that aren't named, such as most elements' outer s, or in no orbital, as between the atoms. Most metals' empty p shells aren't projected on, so their neighbours' counts and shares take in part of that weight.", "The d shell of La is wide enough to take in part of the neighbours' states, so its weight in the filled states and at the Fermi level can be too high.", "The f shell of La is empty in the free atom, so its count is mixed in from other states, and its weight in the filled states and at the Fermi level depends much on the projection.", "These states are calculated without spin–orbit coupling, which would split Se 4p."], "caution": "The crystal's structure or ground state is in some doubt; see the notes after the results.", "values": {"filled_shells": {"La 5d": {"electrons_per_atom": 2.0, "centre_eV": null, "lower_mark_eV": null, "upper_mark_eV": -0.4}, "La 4f": {"electrons_per_atom": 0.1, "centre_eV": -1.42, "lower_mark_eV": -4.1, "upper_mark_eV": -0.2}, "Ge 4s": {"electrons_per_atom": 1.4, "centre_eV": -7.18, "lower_mark_eV": -7.5, "upper_mark_eV": -6.6}, "Ge 4p": {"electrons_per_atom": 3.1, "centre_eV": -0.92, "lower_mark_eV": -2.4, "upper_mark_eV": -0.3}, "Se 4p": {"electrons_per_atom": 4.6, "centre_eV": -3.5, "lower_mark_eV": -4.1, "upper_mark_eV": -2.8}}, "states_at_the_fermi_level_per_eV_per_atom": 0.16, "mean_states_per_eV_per_atom_in_ranges_from_the_fermi_level": {"−1.5 to 0 eV": 0.95, "−0.3 to 0 eV": 0.39, "0 to 0.3 eV": 0.14, "0 to 1.5 eV": 0.37}, "shares_at_the_fermi_level_percent": {"Ge 4p": 44, "La 5d": 38, "La 4f": 10, "Se 4p": 5, "the rest": 3}, "states_at_the_fermi_level_per_eV_per_atom_of_its_element": {"La 5d": 0.12, "La 4f": 0.033, "Ge 4s": 0.001, "Ge 4p": 0.28, "Se 4p": 0.029}}, "structure": {"cell": {"a": 8.748, "b": 17.451, "c": 7.578, "beta": 125.03}, "sites": [["La", "8f", 0.2401, 0.0627, 0.2435], ["La", "8f", 0.2469, 0.1877, 0.7438], ["Ge", "4e", 0, 0.1895, 0.25], ["Ge", "4e", 0, 0.9353, 0.25], ["Se", "4e", 0, 0.4391, 0.25], ["Se", "4e", 0, 0.6858, 0.25]], "relaxed_in": "r²SCAN+rVV10", "starting_structure": "a calculated one from the Alexandria database"}, "ground_state": {"method": "r²SCAN+rVV10", "program": "our DFT code", "energy_above_hull_meV_per_atom": 1, "magnetic_order": "none"}, "notes_on_the_results": {"notes": ["Part of La 5d lies far down, among the s bands, which pull its lower mark down to −7.5 eV, and can pull its centre too, which comes out at −2.16 eV, so neither is given as a value.", "Within 1.5 eV of the Fermi level the density of states, per eV and atom and averaged over about 0.1 eV, is highest (1.44) at −0.75 eV. It stays above half of that from −1.08 to −0.28 eV. Within 1.5 eV of the Fermi level it is lowest (0.13) at +0.10 eV.", "The remaining notes are on the crystal's structure and ground state.", "The ground state's bands, in r²SCAN+rVV10, touch or overlap only slightly, and that functional can close a real gap."]}, "run_times": {"this_property": ["Our DFT code, r²SCAN+rVV10 single point with density of states (16 atoms, 6×6×6 k-mesh, 10×10×10 k-mesh for the density of states): 2.9 min on 16 vCPUs (Intel Xeon)."]}}